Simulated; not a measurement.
{"material": "amorphous SiO₂/largely crystalline HfO₂ with an oxide layer of 50% Dy and 50% Li", "family": "dipole layers between amorphous silica and largely crystalline hafnia", "design": {"dopant": "Li", "codopant": "Dy", "share": 50}, "added_cations_1e14_per_cm2": {"Dy": 3.63, "Li": 3.63}, "method": "Learned potentials made this structure. NEP89 quenched the two films, and PET-MAD relaxed them, and then, with every mass set to 25 u, melted the middle of the stack at 5000 K, held it at 3200 K for 4.5 ps, cooled it to 1400 K in 9 ps and then to 100 K, and relaxed it. r²SCAN in our DFT code at 500 eV (PAW, Γ point, dipole correction) then relaxed it for up to 12 steps, towards 0.12 eV/Å. Atoms tagged 0 stayed where the potentials put them, and those tagged 2 moved as one body. The undoped stacks' and crystalline oxides' values were calculated beforehand in our DFT code, with the same PAW files. A threshold shift is the vacuum step of a blank, which is the same stack with a layer of HfO₂, less this stack's. The learned potential is poor for open 4f shells, so it melted Y in place of Dy, and only the DFT relaxation tells the two apart. There Dy is trivalent, with its 4f electrons held in the core, so their levels are left out of the gap.", "check_against_measurements": "This method missed its check: for six elements, differences between mean shifts were 0.32 V off, where 0.25 was allowed and predicting no change gives 0.44. That supports a large change's direction, and not its size. The other quantities are unchecked. Measured with Dy alone, in other stacks: about −0.25 V from a 1 nm cap, of which an unknown share reached the interface (Van Elshocht et al., Journal of Vacuum Science and Technology B 27, 209, 2009). No measured shift was compared for Li.", "limits": "There is no silicon channel, gate metal or fixed charge, and the layer was put at the interface by hand. The potentials have no explicit long-range electrostatics. PET-MAD's energies favour large dipoles more than r²SCAN's do, so it probably exaggerates differences between layers. The slab's free faces can set its gap. The melt's height is fixed by an assumed volume for each oxide, which the added thickness mostly repeats.", "note": "This is one small glass. Its step scatters from glass to glass by 0.6 to 1.2 V, depending on the layer, so only the mean of many is a prediction. A state's shares are as our DFT code divides it among the atoms, and another division would give other shares.", "caution": "Some of these results are doubtful; see the notes after them.", "zero_of_the_shifts": "The blank only adds HfO₂ to HfO₂, which should shift nothing, yet its vacuum step lies 0.26 ± 0.05 V from that of the stack with no layer, for an unknown cause. So the zero of these shifts is unsure by about that much, and those from the blank were mostly more negative than the measured ones.", "threshold_shift_of_all_cells_V": {"mean": -0.614, "standard_error": 0.071, "cells": 128, "mean_from_the_stack_with_no_layer": -0.349}, "r2SCAN": {"vacuum_step_hafnia_less_silica_eV": 0.117, "slab_gap_eV": 3.955, "highest_filled_state_shares": {"Si": 0.0, "O": 0.93, "Hf": 0.04, "Dy": 0.02, "Li": 0.01}, "lowest_empty_state_shares": {"Si": 0.23, "O": 0.71, "Hf": 0.01, "Dy": 0.02, "Li": 0.04}, "threshold_shift_V": -1.596, "largest_force_left_eV_per_angstrom": 0.089, "dopants": {"Dy": {"effective_coordination_number": 5.2, "oxygen_bond_angstrom": 2.239, "share_of_its_oxygens_on_Si": 0.63, "share_of_its_oxygens_on_Hf": 0.53}, "Li": {"effective_coordination_number": 3.41, "oxygen_bond_angstrom": 2.031, "share_of_its_oxygens_on_Si": 0.73, "share_of_its_oxygens_on_Hf": 0.33}}, "Si_O_Si_bridges": 42, "oxygens_on_one_Si": 12, "O_O_bonds": 0}, "structure_from_the_learned_potentials": {"cell_angstrom": [10.5, 10.5, 28.0], "elements": "Si O Si O O O O O O Si O O Si O O O Si O O O Si O O O Si O O O O O Si O Si Si Si Si Si Si O O O O O Si Si O O O Si O O Si O Si Si O O Si O Si O O O O Si O O O O O Si O O Hf O O O O O O O O Hf Hf O Hf O O Hf O O O O O O O O O Hf Hf Hf Hf Hf Hf Hf O Hf O O O O O Hf Hf Hf Hf O O O Hf O O O Hf O O O Hf O O O O O Hf Hf O O O O Hf O Hf O O O O O O O Dy O O O Li Li Dy Dy Li Li Dy", "tags": "0010100110000100011111110000010100001110001101101101011001100100011011102112212211121121212121122212121112211112112122112222112222121221121212211111111111111111", "positions_angstrom": [[4.132, 8.754, 5.711], [2.688, 8.373, 5.01], [0.76, 7.038, 11.043], [7.721, 10.191, 6.072], [7.753, 9.071, 11.715], [3.812, 10.216, 6.319], [1.936, 1.716, 5.83], [4.18, 2.981, 9.989], [8.76, 1.751, 12.849], [5.612, 3.394, 6.423], [0.353, 2.418, 7.92], [10.269, 0.332, 6.426], [8.254, 7.881, 8.247], [0.25, 0.718, 10.54], [8.756, 3.938, 7.682], [3.432, 5.638, 8.13], [9.342, 2.672, 8.513], [1.802, 2.788, 10.112], [7.98, 3.447, 17.342], [4.322, 9.007, 11.86], [0.366, 8.369, 14.787], [6.757, 2.703, 10.48], [10.065, 8.016, 10.763], [0.473, 5.727, 11.978], [0.407, 1.832, 6.381], [3.043, 1.366, 8.099], [9.001, 9.326, 8.23], [4.945, 4.82, 6.0], [0.233, 7.231, 5.331], [1.433, 6.248, 9.748], [9.237, 6.753, 5.769], [3.603, 7.728, 9.658], [8.638, 3.799, 6.055], [2.546, 6.866, 8.754], [3.883, 5.871, 6.574], [1.753, 7.31, 5.857], [9.882, 2.774, 13.458], [9.772, 5.861, 13.106], [3.314, 0.59, 10.615], [9.83, 2.774, 5.554], [2.514, 5.866, 5.679], [5.71, 3.415, 8.027], [9.426, 4.356, 13.62], [5.41, 5.572, 11.658], [7.04, 8.724, 5.853], [8.504, 6.476, 12.316], [0.59, 2.772, 12.317], [8.46, 1.379, 8.035], [5.678, 3.489, 9.642], [1.947, 7.922, 11.717], [4.424, 7.41, 6.599], [7.704, 7.534, 11.348], [5.634, 8.903, 5.049], [3.51, 7.752, 11.331], [0.397, 2.266, 10.765], [9.16, 6.843, 7.392], [8.917, 5.226, 5.342], [3.085, 1.855, 9.656], [7.736, 7.301, 9.66], [3.354, 1.25, 6.531], [6.888, 8.104, 7.375], [10.332, 6.908, 14.216], [7.098, 3.296, 5.758], [4.581, 2.198, 6.019], [8.854, 0.055, 7.185], [5.172, 0.917, 12.583], [9.62, 3.032, 10.062], [1.863, 7.658, 7.476], [3.863, 6.197, 11.784], [1.951, 8.36, 15.234], [3.891, 0.1, 12.084], [8.114, 7.74, 5.107], [9.113, 1.53, 22.936], [6.645, 1.625, 17.275], [7.962, 5.071, 19.324], [6.304, 1.528, 22.986], [9.114, 5.032, 22.934], [7.988, 8.484, 19.365], [1.374, 3.279, 21.175], [3.869, 8.529, 22.937], [5.214, 8.573, 18.738], [0.234, 6.56, 17.313], [1.426, 8.318, 17.485], [10.408, 10.277, 22.563], [5.499, 3.356, 17.227], [4.182, 3.264, 18.846], [3.864, 1.535, 22.932], [5.273, 5.013, 19.212], [7.742, 1.53, 21.464], [5.268, 1.537, 19.08], [3.905, 6.778, 20.978], [5.61, 5.09, 10.071], [9.12, 8.531, 22.937], [5.747, 4.426, 12.682], [5.333, 6.509, 17.182], [3.861, 5.032, 22.938], [6.303, 5.028, 22.988], [3.899, 3.286, 20.978], [6.652, 5.038, 17.73], [5.158, 6.779, 22.563], [6.372, 8.442, 17.096], [2.493, 5.03, 21.462], [9.245, 3.393, 18.849], [9.282, 6.84, 18.793], [4.092, 6.774, 18.868], [6.624, 3.28, 21.174], [10.411, 6.779, 22.559], [10.351, 0.68, 17.547], [7.801, 10.085, 17.246], [8.183, 1.534, 19.214], [2.534, 1.438, 15.605], [9.15, 3.278, 20.98], [1.403, 4.994, 17.893], [1.681, 1.682, 17.303], [7.741, 5.03, 21.463], [4.077, 10.342, 18.792], [9.153, 10.278, 20.979], [1.055, 5.03, 22.985], [7.818, 6.807, 17.316], [9.109, 10.143, 18.83], [1.054, 1.528, 22.99], [6.31, 8.531, 22.989], [6.628, 10.278, 21.171], [5.154, 3.28, 22.561], [5.223, 8.491, 15.523], [5.176, 0.129, 17.024], [6.629, 6.781, 21.177], [5.161, 10.278, 22.562], [1.377, 10.28, 21.175], [3.904, 10.276, 20.98], [10.484, 8.595, 18.897], [9.154, 6.781, 20.977], [10.217, 8.863, 16.195], [2.496, 8.53, 21.463], [2.49, 1.53, 21.464], [2.68, 1.524, 19.187], [2.739, 5.091, 19.394], [1.38, 6.781, 21.169], [2.736, 6.685, 17.333], [10.404, 3.278, 22.563], [10.315, 9.573, 13.825], [7.746, 8.53, 21.464], [1.061, 8.528, 22.986], [2.722, 8.429, 19.308], [2.567, 10.078, 17.366], [10.437, 5.078, 19.285], [2.78, 0.132, 13.232], [10.472, 2.116, 14.786], [7.288, 1.481, 15.421], [9.24, 0.419, 15.519], [0.316, 3.251, 17.599], [2.787, 3.49, 17.398], [6.182, 6.991, 11.589], [1.75, 1.555, 13.967], [5.739, 6.903, 9.251], [3.637, 10.089, 15.266], [6.635, 2.401, 12.633], [2.168, 4.569, 10.913], [4.068, 6.995, 15.839], [9.669, 9.937, 11.8]]}, "structure_after_r2SCAN": {"cell_angstrom": [10.5, 10.5, 28.0], "elements": "Si O Si O O O O O O Si O O Si O O O Si O O O Si O O O Si O O O O O Si O Si Si Si Si Si Si O O O O O Si Si O O O Si O O Si O Si Si O O Si O Si O O O O Si O O O O O Si O O Hf O O O O O O O O Hf Hf O Hf O O Hf O O O O O O O O O Hf Hf Hf Hf Hf Hf Hf O Hf O O O O O Hf Hf Hf Hf O O O Hf O O O Hf O O O Hf O O O O O Hf Hf O O O O Hf O Hf O O O O O O O Dy O O O Li Li Dy Dy Li Li Dy", "tags": "0010100110000100011111110000010100001110001101101101011001100100011011102112212211121121212121122212121112211112112122112222112222121221121212211111111111111111", "positions_angstrom": [[4.132, 8.754, 5.711], [2.688, 8.373, 5.01], [0.643, 6.998, 10.959], [7.721, 10.191, 6.072], [7.545, 8.951, 11.655], [3.812, 10.216, 6.319], [1.936, 1.716, 5.83], [4.232, 2.789, 10.013], [8.56, 1.634, 12.873], [5.612, 3.394, 6.423], [0.353, 2.418, 7.92], [10.269, 0.332, 6.426], [8.254, 7.881, 8.247], [0.15, 0.706, 10.376], [8.756, 3.938, 7.682], [3.432, 5.638, 8.13], [9.342, 2.672, 8.513], [1.826, 2.724, 10.215], [7.258, 3.523, 16.994], [4.176, 8.91, 11.945], [-0.082, 8.373, 14.516], [6.791, 2.689, 10.546], [9.97, 7.987, 10.641], [0.298, 5.656, 11.844], [0.407, 1.832, 6.381], [3.043, 1.366, 8.099], [9.001, 9.326, 8.23], [4.945, 4.82, 6.0], [0.233, 7.231, 5.331], [1.39, 6.232, 9.689], [9.237, 6.753, 5.769], [3.573, 7.707, 9.686], [8.638, 3.799, 6.055], [2.546, 6.866, 8.754], [3.883, 5.871, 6.574], [1.753, 7.31, 5.857], [9.686, 2.671, 13.436], [9.539, 5.753, 12.913], [3.223, 0.394, 10.477], [9.83, 2.774, 5.554], [2.514, 5.866, 5.679], [5.71, 3.415, 8.027], [9.253, 4.26, 13.493], [5.235, 5.472, 11.635], [7.04, 8.724, 5.853], [8.265, 6.264, 12.074], [0.442, 2.61, 12.348], [8.46, 1.379, 8.035], [5.692, 3.384, 9.662], [1.823, 7.831, 11.696], [4.424, 7.41, 6.599], [7.477, 7.432, 11.263], [5.634, 8.903, 5.049], [3.395, 7.666, 11.354], [0.363, 2.214, 10.745], [9.16, 6.843, 7.392], [8.917, 5.226, 5.342], [3.069, 1.764, 9.667], [7.63, 7.249, 9.597], [3.354, 1.25, 6.531], [6.888, 8.104, 7.375], [9.96, 6.881, 13.982], [7.098, 3.296, 5.758], [4.581, 2.198, 6.019], [8.854, 0.055, 7.185], [4.992, 0.873, 12.446], [9.644, 3.072, 10.049], [1.863, 7.658, 7.476], [3.674, 6.071, 11.743], [1.464, 8.347, 15.016], [3.739, 0.01, 11.993], [8.114, 7.74, 5.107], [8.314, 1.578, 22.611], [5.958, 1.684, 16.988], [7.176, 5.113, 19.0], [5.505, 1.576, 22.661], [8.315, 5.08, 22.608], [7.188, 8.553, 19.006], [0.575, 3.327, 20.849], [3.07, 8.576, 22.612], [4.424, 8.607, 18.452], [-0.503, 6.624, 17.039], [0.726, 8.363, 17.26], [9.609, 10.325, 22.237], [4.769, 3.36, 16.906], [3.396, 3.298, 18.51], [3.065, 1.583, 22.607], [4.504, 5.031, 18.884], [6.942, 1.577, 21.138], [4.522, 1.593, 18.759], [3.106, 6.826, 20.652], [5.489, 4.981, 10.073], [8.321, 8.578, 22.611], [5.559, 4.391, 12.721], [4.595, 6.56, 16.899], [3.062, 5.08, 22.612], [5.504, 5.076, 22.662], [3.1, 3.334, 20.652], [5.888, 5.074, 17.403], [4.359, 6.827, 22.238], [5.691, 8.481, 16.86], [1.694, 5.078, 21.136], [8.482, 3.455, 18.534], [8.52, 6.883, 18.479], [3.352, 6.799, 18.566], [5.825, 3.327, 20.848], [9.612, 6.827, 22.233], [9.656, 0.667, 17.226], [7.169, 10.094, 16.848], [7.387, 1.58, 18.825], [2.215, 1.534, 15.359], [8.351, 3.326, 20.654], [0.634, 5.035, 17.605], [0.977, 1.756, 16.832], [6.942, 5.077, 21.137], [3.338, 10.41, 18.5], [8.354, 10.326, 20.654], [0.255, 5.078, 22.659], [7.094, 6.834, 16.998], [8.377, 10.189, 18.503], [0.255, 1.576, 22.665], [5.511, 8.578, 22.663], [5.828, 10.326, 20.846], [4.354, 3.327, 22.235], [4.646, 8.485, 15.226], [4.57, 0.103, 16.777], [5.83, 6.828, 20.851], [4.362, 10.325, 22.236], [0.578, 10.328, 20.849], [3.105, 10.324, 20.655], [9.71, 8.636, 18.598], [8.355, 6.828, 20.651], [9.635, 8.88, 15.842], [1.697, 8.578, 21.138], [1.691, 1.578, 21.138], [1.921, 1.601, 18.816], [1.97, 5.109, 19.084], [0.581, 6.829, 20.844], [1.998, 6.716, 17.06], [9.605, 3.326, 22.238], [9.986, 9.574, 13.518], [6.947, 8.577, 21.139], [0.262, 8.576, 22.661], [1.938, 8.478, 19.005], [1.852, 10.14, 17.053], [9.655, 5.132, 18.983], [2.524, 0.15, 13.014], [10.151, 2.062, 14.841], [6.685, 1.584, 15.084], [8.633, 0.367, 15.222], [-0.419, 3.27, 17.365], [2.031, 3.584, 17.032], [5.942, 6.931, 11.478], [1.669, 1.652, 13.66], [5.638, 6.794, 9.274], [3.073, 10.052, 15.089], [6.403, 2.348, 12.827], [2.064, 4.603, 10.976], [3.342, 7.037, 15.55], [9.413, 9.935, 11.535]]}, "notes_on_the_results": {"known_limit": "Where our DFT code holds a lanthanide's 4f shell in the core, it uses pslibrary's PAW files with an added f projector. That projector was set by agreement with VASP, so a repeat in VASP isn't wholly independent. "}, "run_times": ["melt and quench of 2 cells with the learned potential PET-MAD, 64 runs (160 atoms): 2,082 to 7,195 s each on 4 vCPUs (AMD EPYC, Intel Xeon).", "r²SCAN relaxation in our DFT code, 128 runs (160 atoms): 103 to 866 s each on 16 vCPUs (AMD EPYC, Intel Xeon).", "HSE06 single point in our DFT code, 4 runs (160 atoms): 633 to 886 s each on 16 vCPUs (AMD EPYC, Intel Xeon)."]}